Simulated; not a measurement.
{"formula": "ScFe2Si2", "space_group": "Pbcm", "property": "orbital make-up of the electronic states", "method": {"name": "r²SCAN, with Löwdin's projections of the states", "program": "our DFT code", "known_error": "In our tests on 61 crystals, our DFT code and VASP agreed within 0.05 eV on a centre and 1 point on a share nine times in ten, but another choice of orbitals often changes a share by 10 to 60% of itself, and typically moves a centre by 0.1 eV, or by 0.3 for an early metal's d and 0.7 for a metal's p."}, "notes": ["Our DFT code projects the states on free atoms' orbitals, made orthogonal by Löwdin's method, and our own script averages over energy, so counts and shares are approximate.", "A shell's centre is the mean energy of the middle 80% of its filled states, over all its element's atoms, and its marks are the means around their 10% and 90% points. Its count includes its share of the bonds, so a formally empty shell has one too.", "Energies are from the valence-band top, and states are counted down to −12 eV, or −17 for Sc 3d and Si 3p. A shell may have gaps between its marks, so its centre is a mean and needn't be a level. Weight in a distant band can pull a mark far out, and the centre too.", "The shares of the highest filled and the lowest empty state are means over any states that are degenerate with them. Those within 0.3 eV can differ, since a flatter band nearby can outweigh that state.", "The rest of the states lies in shells that aren't named, such as most elements' outer s, or in no orbital, as between the atoms. Most metals' empty p shells aren't projected on, so their neighbours' counts and shares take in part of that weight.", "The d shell of Sc is wide enough to take in part of the neighbours' states, so its weight in the filled states can be too high.", "The remaining notes are on the crystal's structure and ground state.", "r²SCAN can choose the wrong magnetic order, or give one to a crystal that really has none."], "caution": "The crystal's structure or ground state is in some doubt; see the notes after the results.", "values": {"filled_shells": {"Sc 3d": {"electrons_per_atom": 2.0, "centre_eV": -2.51, "lower_mark_eV": -7.0, "upper_mark_eV": -0.6}, "Fe 3d": {"electrons_per_atom": 7.0, "centre_eV": -2.21, "lower_mark_eV": -4.3, "upper_mark_eV": -0.7}, "Si 3p": {"electrons_per_atom": 3.0, "centre_eV": -3.94, "lower_mark_eV": -7.4, "upper_mark_eV": -1.4}}, "shares_within_0.3_eV_of_the_valence_band_top_percent": {"Fe 3d": 67, "Si 3p": 13, "Sc 3d": 11, "the rest": 9}, "shares_within_0.3_eV_of_the_conduction_band_bottom_percent": {"Fe 3d": 59, "Sc 3d": 20, "Si 3p": 13, "the rest": 8}, "shares_of_the_highest_filled_state_percent": {"Fe 3d": 63, "Si 3p": 18, "Sc 3d": 9, "the rest": 10}, "shares_of_the_lowest_empty_state_percent": {"Fe 3d": 52, "Sc 3d": 23, "Si 3p": 15, "the rest": 10}}, "structure": {"cell": {"a": 7.457, "b": 7.073, "c": 4.99}, "sites": [["Sc", "4d", 0.2458, 0.0954, 0.25], ["Fe", "4c", 0.6154, 0.25, 0], ["Fe", "4d", 0.114, 0.4883, 0.25], ["Si", "4c", 0.9501, 0.25, 0], ["Si", "4d", 0.4148, 0.4498, 0.25]], "relaxed_in": "r²SCAN", "starting_structure": "a measured one from the Crystallography Open Database"}, "ground_state": {"method": "r²SCAN", "program": "our DFT code", "energy_above_hull_meV_per_atom": 0, "magnetic_order": "antiferromagnetic"}, "notes_on_the_results": {"notes": ["The remaining notes are on the crystal's structure and ground state.", "Calculated moments can open a gap as narrow as this crystal's in one that is really a metal, as r²SCAN's do in TaSe₂, though a real gap may also be wider."]}, "run_times": {"this_property": ["Our DFT code, r²SCAN single point with density of states (20 atoms, 96 k-points, 704-point k-mesh for the density of states, spin-polarised): 2.9 min on 16 vCPUs (AMD EPYC)."]}}